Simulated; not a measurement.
{"formula": "SrCa(CO3)2", "space_group": "Pmc2_1", "property": "point defect", "of": {"defect": "Li on Sr's site"}, "method": {"name": "HSE06 supercell at one k-point, with the atoms held where r²SCAN left them after a search in PBEsol, and corrected for its size", "program": "VASP 6.6.1, with our DFT code for the band gap and the permittivities, and pydefect 0.10.1 for the correction", "known_error": "Only two deep acceptors' levels were checked, which were 0.06 and 0.13 eV deeper than measured; it binds localised holes less deeply than our study in r²SCAN, by up to 2 eV in the widest gaps."}, "notes": ["Charges from +1 to −1 were calculated, in a supercell of 80 atoms whose images lie 10.5 Å apart. There, at one mean-value k-point, away from Γ, VASP relaxed ten defect structures with PBEsol, and then, with r²SCAN, the best at each charge that the defect held. A relaxation stops, often at its first step in the second functional, once it is predicted to gain under 4 meV more in the first or 8 meV in the second, and that gain is counted. One that runs out of steps may have up to 50 meV left. The size correction (after Kumagai and Oba) uses a static permittivity of 6.3 to 9.4 by axis.", "Only the nearest neighbours are listed, so longer bonds may be left out.", "The remaining notes are on the crystal's structure and ground state.", "The gap in r²SCAN is typically 20 to 30% too narrow, by our tests."], "caution": "Some of these results are doubtful; see the notes after them.", "structure": {"cell": {"a": 5.246, "b": 6.393, "c": 7.343}, "sites": [["Sr", "2a", 0, 0.1115, 0], ["Ca", "2b", 0.5, 0.4823, 0.2947], ["C", "2a", 0, 0.4139, 0.5835], ["C", "2b", 0.5, 0.0383, 0.3222], ["O", "2a", 0, 0.2436, 0.6702], ["O", "2b", 0.5, 0.1504, 0.881], ["O", "4c", 0.211, 0.4923, 0.041], ["O", "4c", 0.2884, 0.1372, 0.2967]], "relaxed_in": "r²SCAN", "starting_structure": "a calculated one from the Materials Project"}, "values": {"host_band_gap_eV": 6.79, "stable_charges": [0, -1], "further_charges_may_be_stable": true, "transition_levels": [{"charges": "0/-1", "above_valence_band_eV": 0.82, "below_conduction_band_eV": 5.97}]}, "ground_state": {"method": "r²SCAN", "program": "our DFT code", "energy_above_hull_meV_per_atom": 3, "magnetic_order": "none"}, "notes_on_the_results": {"notes": ["VASP then ran HSE06 on two of the defect's structures and on the perfect cell, with the atoms held. Those are the states that were stable in r²SCAN or might become so, and the hybrid hasn't tested any other charge. The valence-band top is the perfect cell's highest level, moved by r²SCAN's step from its k-point to the true top, and the gap of 6.8 eV is HSE06's by our DFT code.", "As the Fermi level rises through the gap, the defect's charge goes from 0 to −1. (0/−1) lies 0.82 eV above the valence-band top and 5.97 eV below the conduction-band bottom. No positive state was found to be stable in the gap (but no starting structure put a second hole into the first one's distortion).", "Counting from the valence-band top, the study from r²SCAN's energies, in the same gap, has (0/−1) at 1.90 eV. That study's energy at a charge of 0 isn't plain r²SCAN's, whose self-interaction tends to spread a carrier. The trapped hole's energy is taken from its orbital, as calculated in the same structure without that carrier.", "At a charge of −1, it has 4 O at 1.95 to 2.21 Å and 2 C at 2.47 to 2.96 Å, where Sr had 10 O at 2.56 to 2.78 Å and 3 C at 3.09 Å (of which 1 C is now 3.58 Å away and 6 O are now 3.03 to 3.80 Å away), and lies 1.0 Å off the site. At a charge of 0, with one unpaired electron and 78% of the atoms' spin on two O, it has 5 O at 1.95 to 2.77 Å and 2 C at 2.45 to 2.94 Å, where Sr had 10 O at 2.56 to 2.78 Å and 3 C at 3.09 Å (of which 1 C is now 3.55 Å away and 5 O are now 3.12 to 3.98 Å away), and lies 1.1 Å off the site.", "With self-interaction taken out, the study in r²SCAN traps a hole 1.90 eV from the valence-band top, at a charge of 0. Methods can differ by half an eV or more on such a carrier, even on one structure.", "HSE06 often makes so wide a gap too narrow, by a few tenths of an eV or, in the widest, by over 2 eV, so levels may lie further from one edge or both than is given, and one just inside the true gap may be missed."]}, "run_times": {"this_property": ["Our DFT code, r²SCAN single point (20 atoms, 54 k-points): 20 s on 4 vCPUs (AMD EPYC).", "Our DFT code, HSE06 single point with band energies (20 atoms, 24 k-points, bands at 2 k-points): 55 s on 16 vCPUs (AMD EPYC).", "Our DFT code, r²SCAN single point with band energies (20 atoms, 72 k-points, bands at 4 k-points): 20 s on 4 vCPUs (AMD EPYC).", "Our DFT code, r²SCAN DFPT Γ-point phonons, permittivity and Born charges with their ground state (20 atoms, 54 k-points, further k-points of its own for the field's response): 51 s on 16 vCPUs (AMD EPYC).", "pydefect, finite-size charge corrections, 24 runs: 2 to 4 s each on 4 vCPUs, summing to 63 s.", "Its runs, timed or not, include those on the perfect crystal, and the semilocal search for the defect's structures."]}}